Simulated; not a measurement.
{"formula": "Sr6P3O", "space_group": "Cmc2_1", "property": "band gap", "method": {"name": "HSE06, without phonons or spin–orbit coupling", "program": "dft", "known_error": "In our tests HSE06 left no gap in two magnets that are measured to have one of about 1 eV or more."}, "notes": ["The calculation keeps the crystal's symmetry, so it could miss a gap that needs orbitals or charges to order, or atoms to pair.", "The remaining notes are on the crystal's structure and ground state.", "r²SCAN+rVV10 can give a metal moments that are too large, or that the real one lacks, and can choose the wrong order."], "caution": "The crystal's structure or ground state is in some doubt; see the notes after the results.", "structure": {"cell": {"a": 11.821, "b": 14.635, "c": 7.122}, "sites": [["Sr", "4a", 0, 0.0394, 0], ["Sr", "4a", 0, 0.2161, 0.4868], ["Sr", "8b", 0.1497, 0.2617, 1.0008], ["Sr", "8b", 0.1563, 0.4812, 0.4711], ["P", "4a", 0, 0.3839, 0.7532], ["P", "8b", 0.1821, 0.1061, 0.6987], ["O", "4a", 0, 0.1809, 0.1563]], "relaxed_in": "r²SCAN+rVV10", "starting_structure": "a calculated one from the Alexandria database"}, "values": {"band_gap_eV": 0.0}, "ground_state": {"method": "r²SCAN+rVV10", "program": "dft", "energy_above_hull_meV_per_atom": 93, "band_gap_eV": 0.0, "magnetic_order": "ferromagnetic", "kind_of_order_is_decided_in_this_method": false}, "notes_on_the_results": {"notes": ["Neither spin has a gap at the Fermi level in HSE06.", "The remaining notes are on the crystal's structure and ground state.", "The magnetic order is undecided, since a rougher run with opposed spins, which are slight within the atomic spheres, ended near or below parallel spins and wasn't followed up."]}, "run_times": {"this_property": ["HSE06 single point with band energies (20 atoms, 36 k-points, bands at 5 k-points, spin-polarised): 83 s on 32 vCPUs (AMD EPYC)."]}}